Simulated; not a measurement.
{"reaction": "HfEtCl3 → HfEtCl2 + Cl", "what": "Loss of Cl from trichloro(ethyl)hafnium as a radical, in the gas", "ligands": {"Et": "ethyl"}, "about": "Each species is calculated as one uncharged molecule in vacuum, in its lowest form found, whatever its form in a real solid, liquid or vapour. Molecules are chosen to fill series, and some have never been made.", "series": ["Loss of Cl from MEtCl3 as a radical, in the gas", "Loss of X from HfEtX3 as a radical, in the gas", "Loss of Cl from HfCl3Z as a radical, in the gas"], "method": {"program": "The DFT code, in Gaussian basis sets, with all electrons and scalar relativity (X2C).", "structures": "Shapes, conformers and spins were searched with the learned potential OrbMol-v2. The lowest few of each spin were then relaxed in PBE0-D3(BJ), which also gave the harmonic vibrations. That used x2c-TZVPPall on C and H, and the energies' basis on other atoms.", "energies": "Single points on those structures, each with a search for lower electronic states, in x2c-TZVPPall (quadruple zeta from K on) with added diffuse functions, and with no counterpoise correction. Open shells are unrestricted, and so is a singlet where that lowers it. Each species has the spin that is lowest in ωB97M-V, which is the main method. ωB97M(2) is a double hybrid. Its second-order term can fail badly for a partly filled d shell, above all in the first row.", "CCSD(T)": "On restricted Hartree–Fock orbitals, in x2c-TZVPPall, plus MP2's change on going to x2c-QZVPPall with added diffuse functions. Hf to Hg instead have cc-pwCVTZ-PP and cc-pwCVQZ-PP, with core potentials. The valence is correlated, with any shells just under it, and the rest is frozen. It isn't extrapolated to a complete basis.", "thermal_terms": "An ideal gas at 1 bar, of rigid rotors with PBE0-D3(BJ)'s unscaled harmonic vibrations. The entropy of modes under about 100 cm⁻¹ is damped by Grimme's formula. Only one conformer counts, so entropies and free energies of floppy molecules are rough. All the methods share these terms, and the spin–orbit shift.", "charges_and_bond_orders": "Intrinsic charges and spin populations come from the DFT code's own form of intrinsic atomic orbitals, and bond orders are Wiberg–Mayer indices in similar orbitals.", "spin_orbit_coupling": "Its shift is that of self-consistent two-component PBE0, in a triple-zeta basis with spin–orbit core potentials on heavy atoms. A light degenerate radical has its first-order lowering instead, and a free F, Cl or Br atom has its hydride's shift plus that lowering (an atom's from the DFT code's built-in PBE atom)."}, "check_against_measurements": "This reaction counts as unchecked, as the check had too few cases like it. On 30 measured transition metals' bond enthalpies (nearly all to F, Cl or methyl, and none of them to Zr or Hf), ωB97M-V is off by a mean of 18 kJ/mol (4.8%), and passes the marks that were set beforehand.", "check_of_the_search": "Of 139 random reactions that were searched again, with 2.5 times the effort and other random starts, 0 of 263 species and 2 of 32 saddles came out over 4 kJ/mol lower. The largest fall in a barrier was 41 kJ/mol (13%). The reaction enthalpies moved by a mean of 0.1 kJ/mol (0.04%). That leaves out 1 whose repeat hadn't ended.", "products_less_reactants": {"enthalpy_at_298_K_kJ_per_mol": {"ωB97M-V": 526.7, "PBE0-D3(BJ)": 520.7, "r²SCAN-D4": 526.2, "ωB97M(2)": 526.1, "CCSD(T)": 525.2}, "agreement": "The 5 values agree on its sign. They span 6 kJ/mol, or 1% of ωB97M-V's.", "its_parts_kJ_per_mol": {"ωB97M-V electronic energy": 534.2, "spin–orbit shift": -4.2, "PBE0-D3(BJ) zero-point energy": -6.0, "heating to 298 K": 2.7}, "PBE0-D3(BJ)_entropy_at_298_K_J_per_mol_K": 145, "ωB97M-V_Gibbs_energy_at_1_bar_kJ_per_mol": {"298 K": 484, "500 K": 454, "700 K": 425}, "D3(BJ)_dispersion's_part_of_PBE0's_value_kJ_per_mol": 9.0}, "the_broken_bond_in_PBE0-D3(BJ)": {"ligand": "Cl", "distances_Å": {"Hf–Cl": 2.317}, "bond_order": 1.05, "relaxed_force_constant_N_per_m": 245, "ligand's_intrinsic_charge_e": -0.34, "ligand's_Bader_charge_e": -0.63, "electronic_energy_to_part_the_unrelaxed_fragments_kJ_per_mol": 548, "their_relaxation_afterwards_kJ_per_mol": {"the rest": -21, "the ligand": 0}}, "ceilings_on_the_rate": {"method": "A rough ceiling, as no path was searched: the equilibrium constant, times the rate at which the two products would rejoin if every collision of hard spheres 5 Å across did so, and at most kT/h. A barrier to rejoining, a change of spin or the need to line up makes the real rate lower, perhaps by powers of ten. It's the forward rate alone, in the high-pressure limit, so a small molecule at a reactor's pressure can be far slower, and a surface far faster. The rates aren't checked against measurements, and an error of 10 kJ/mol changes one 8-fold at 300 °C. The methods share their entropies, whose error can be tenfold too, and isn't in the spread.", "200 °C": {"log10_of_the_rate_per_s": {"ωB97M-V": -40.7, "PBE0-D3(BJ)": -40.1, "r²SCAN-D4": -40.7, "ωB97M(2)": -40.7, "CCSD(T)": -40.6}, "spread_across_methods_in_powers_of_ten": 0.7, "in_ωB97M-V": {"set_by": "the products' parting", "ΔH_kJ_per_mol": 527, "log10_of_the_prefactor_of_exp(−ΔH/RT)_per_s": 17.4}}, "300 °C": {"log10_of_the_rate_per_s": {"ωB97M-V": -30.6, "PBE0-D3(BJ)": -30.1, "r²SCAN-D4": -30.6, "ωB97M(2)": -30.6, "CCSD(T)": -30.5}, "spread_across_methods_in_powers_of_ten": 0.5, "in_ωB97M-V": {"set_by": "the products' parting", "ΔH_kJ_per_mol": 527, "log10_of_the_prefactor_of_exp(−ΔH/RT)_per_s": 17.4}}, "400 °C": {"log10_of_the_rate_per_s": {"ωB97M-V": -23.5, "PBE0-D3(BJ)": -23.1, "r²SCAN-D4": -23.5, "ωB97M(2)": -23.5, "CCSD(T)": -23.4}, "spread_across_methods_in_powers_of_ten": 0.5, "in_ωB97M-V": {"set_by": "the products' parting", "ΔH_kJ_per_mol": 527, "log10_of_the_prefactor_of_exp(−ΔH/RT)_per_s": 17.3}}}, "species": [{"species": "HfEtCl3", "name": "trichloro(ethyl)hafnium", "formula": "C2H5Cl3Hf", "spin": "singlet", "starts_relaxed": {"by the learned potential": 16, "by DFT, until clearly higher": 1}, "in_PBE0-D3(BJ)": {"bonds_to_the_centre": [{"ligand": "Et", "count": 1, "distances_Å": {"Hf–C": 2.162}, "bond_order": 0.92, "relaxed_force_constant_N_per_m": 215, "ligand's_intrinsic_charge_e": -0.29}, {"ligand": "Cl", "count": 3, "distances_Å": {"Hf–Cl": 2.315}, "bond_order": 1.06, "relaxed_force_constant_N_per_m": 247, "ligand's_intrinsic_charge_e": -0.33}], "angles_degrees": {"C–Hf–Cl": [104, 105], "Cl–Hf–Cl": [114]}, "centre's_charge_e": {"intrinsic": 1.29, "Bader": 2.36}, "dipole_moment_D": 1.42, "highest_filled_level_eV": -7.93, "orbital_gap_eV": 6.26, "zero_point_energy_kJ_per_mol": 175.7, "entropy_at_298_K_J_per_mol_K": 429, "strongest_harmonic_infrared_bands_[cm⁻¹,km/mol]": [[388, 157], [485, 40], [500, 20], [3037, 31], [3116, 18]], "atoms_Å": "Hf 0.000 0.000 0.000; C -1.830 -1.440 2.082; C -0.912 -1.743 0.897; H -2.255 -2.354 2.506; H -1.295 -0.930 2.886; H -2.666 -0.801 1.790; H -1.457 -2.274 0.104; H -0.094 -2.413 1.197; Cl 1.283 -0.821 -1.743; Cl -1.788 1.295 -0.698; Cl 1.243 0.963 1.702"}}, {"species": "HfEtCl2", "name": "dichloro(ethyl)hafnium", "formula": "C2H5Cl2Hf", "spin": "doublet", "⟨S²⟩_in_ωB97M-V": 0.751, "starts_relaxed": {"by the learned potential": 24, "by DFT, until clearly higher": 3}, "in_PBE0-D3(BJ)": {"bonds_to_the_centre": [{"ligand": "Et", "count": 1, "distances_Å": {"Hf–C": 2.166}, "bond_order": 0.89, "relaxed_force_constant_N_per_m": 199, "ligand's_intrinsic_charge_e": -0.34}, {"ligand": "Cl", "count": 2, "distances_Å": {"Hf–Cl": 2.327}, "bond_order": 1.02, "relaxed_force_constant_N_per_m": 232, "ligand's_intrinsic_charge_e": -0.36}], "angles_degrees": {"C–Hf–Cl": [112, 116], "Cl–Hf–Cl": [131]}, "centre's_charge_e": {"intrinsic": 1.07, "Bader": 1.87}, "centre's_intrinsic_spin_population": 1.03, "dipole_moment_D": 1.59, "highest_filled_level_eV": -5.68, "orbital_gap_eV": 3.53, "zero_point_energy_kJ_per_mol": 169.7, "entropy_at_298_K_J_per_mol_K": 409, "strongest_harmonic_infrared_bands_[cm⁻¹,km/mol]": [[382, 95], [454, 44], [2969, 22], [3035, 38], [3098, 21]], "atoms_Å": "Hf 0.000 0.000 0.000; C -1.737 -1.142 2.443; C -0.667 -1.500 1.413; H -1.983 -1.987 3.092; H -1.415 -0.322 3.089; H -2.665 -0.822 1.963; H -0.990 -2.348 0.788; H 0.255 -1.849 1.907; Cl 1.636 -0.806 -1.446; Cl -1.005 2.091 0.176"}}, {"species": "Cl", "name": "chlorine atom", "formula": "Cl", "smiles": "[Cl]", "spin": "doublet", "⟨S²⟩_in_ωB97M-V": 0.752}], "run_times": ["search over shapes, conformers and spins, with the learned potential OrbMol-v2, 2 runs (10 to 11 atoms): 26 to 33 s each on 4 vCPUs (AMD EPYC).", "PBE0-D3(BJ) relaxations and vibrations, in the DFT code, 2 runs (10 to 11 atoms): 161 to 603 s each on 8 vCPUs (AMD EPYC).", "single points in four functionals, with PBE0's charges and bond orders, in the DFT code, 2 runs (10 to 11 atoms): 124 to 164 s each on 8 vCPUs (AMD EPYC).", "PBE0-D3(BJ) relaxations and vibrations, in the DFT code (1 atoms): 5 s on 4 vCPUs (Intel Xeon).", "single points in four functionals, with PBE0's charges and bond orders, in the DFT code (1 atoms): 7 s on 4 vCPUs (Intel Xeon).", "PBE0 single points without and with spin–orbit coupling, in the DFT code, 3 runs (2 to 11 atoms): 3 to 85 s each on 4 vCPUs (AMD EPYC).", "CCSD(T) in a triple-zeta basis, and MP2 in a quadruple-zeta one, in the DFT code, 2 runs (10 to 11 atoms): 88 to 454 s each on 16 vCPUs (AMD EPYC).", "CCSD(T) in a triple-zeta basis, and MP2 in a quadruple-zeta one, in the DFT code (1 atoms): 4 s on 4 vCPUs (AMD EPYC).", "PBE0-D3(BJ) single points of the two unrelaxed fragments, in the DFT code (10 atoms): 29 s on 4 vCPUs (AMD EPYC)."]}